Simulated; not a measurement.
{"material": "HfO2 with N on 3.12% of the anion sites and compensating vacancies on 1.56% of the O sites, as a (001) film at 0% biaxial strain", "series": ["Fluorite oxides with 2 N on anion sites and 1 anion vacancy, in a cell of 32 formula units, as a (001) film at 0% strain: the host changes", "HfO2 with 2 N on anion sites and 1 anion vacancy, in a cell of 32 formula units, as a (001) film: the strain changes"], "method": "Plane-wave PAW DFT in our DFT code, with static nuclei, in a neutral periodic cell of 32 formula units, Hf32O61N2. Structures were searched with the learned potential PET-MAD, which also proposed the steps, and relaxed on r²SCAN+rVV10's forces at the k-point (¼, ¼, ¼). Values in r²SCAN, PBEsol and LDA are each relaxed again in that functional, on its own lattice, and HSE06's are single points on the r²SCAN+rVV10 structures. Energies, gaps and charges are taken on four k-points that include Γ, after a search for lower electronic states, which also tries spin in the main method, and in the others if the gap is narrow. A gap is between the last filled and the first empty level there, a defect's included. The smooth cutoff is centred at 570 eV, or 510 eV in HSE06. The film is a bulk cell with no surfaces, whose plane is held at this strain from the same composition's stress-free polar phase (positive is tensile). It can stretch and shear out of that plane. The polar phase's long axis is a, its polar and spacer layers alternate along b, and its polar axis is c. Space groups are those of the pure oxides. The starting state was tested for a plateau by relaxing its atoms further, towards 0.001 eV/Å, and then its cell if they moved, and any fall of over 0.5 meV per formula unit was kept. The reversed states and any minimum on a route weren't tested so. Coordinations are Hoppe's effective ones, with their weighted bond lengths. The dopants' and vacancies' sites aren't searched again in the reversed state, so it can differ in energy. Uniform reversal is a climbing elastic band on which the rows of anions along c are held in step, as is the ions' net shift along a and b. The atoms are otherwise free. A barrier is its top over the starting state. That top wasn't tested for a second unstable direction, so a lower way may lie beside it. The polarisation is half the charge that a reversal moves along c, by Berry phases. Those phases, and the images' and the reversed state's energies, are at (¼, ¼, ¼). The steepest slope is the field along c at which the band's own path would run downhill throughout. Nothing is relaxed in a field, so it only estimates the intrinsic coercive field. Real films switch by nuclei and moving walls, at lower fields. The free path holds no atoms, and its barrier depends on the cell's size. It was searched with PET-MAD, on which its way between the saddles rests. The other methods have only the saddle that is highest in the main one.", "known_errors": ["The checks against measurements give mean differences, for r²SCAN+rVV10 unless another method is named. Our marks were set beforehand. A value's is in brackets, and changes between compositions or stresses have to be within 50% of their size, with 80% going the right way.", "The polarisation by the tetragonal route, against spontaneous ones inferred from Y-doped HfO2 films: 12% off on 3 values (mark 20%). This met our marks.", "That polarisation, against √3 times the remanent one of (111) HfO2 films with Ce, Y or Zr: 2.1 times as large on 5 values (mark 20%); the changes are 46% off; 2 of 2 go the right way. This missed our marks. A remanent value counts only the part of a film that is polar and switches.", "The steepest slope of a uniform reversal's energy against its polarisation, on the route where it's least, against the coercive fields along c of (111) HfO2 films with Ce, Y or Zr: 7.7 times as large on 5 values (mark 50%). This missed our marks. Films switch by nuclei and moving walls.", "Barriers have no measured values. Other dopants weren't checked, nor the effects of vacancies or strain.", "VASP's r²SCAN+rVV10 differs by 4% on 22 barriers (of 74 meV per formula unit on average).", "In undoped crystals, on 24 barriers (of 106 meV per formula unit on average), the differences from the RPA are 5% for r²SCAN+rVV10, 7% for r²SCAN, 5% for PBEsol, 9% for LDA and 12% for HSE06.", "The free path is searched twice, the second time harder, and the lower sound one is kept. ", "Our DFT code warns that the Berry phases' mesh is coarse, but 2×2×4 k-points changed 15 polarisations by 0.3% at most.", "Another quasi-random arrangement of the dopants changed 48 uniform barriers by 11% on average, and 37 meV per formula unit at most."], "doubts": ["Some of these results are doubtful; see the notes after them."], "starting_state": {"r²SCAN+rVV10": {"a_b_c_A": [5.227, 5.02, 5.063], "angles_deg": [90.1, 89.7, 90.0], "volume_per_cation_site_A3": 33.21, "by_element": {"Hf": {"coordination": 6.7, "bond_A": 2.131, "bader_charge_e": 2.71}, "O": {"coordination": 3.4, "bond_A": 2.13, "bader_charge_e": -1.37}, "N": {"coordination": 3.8, "bond_A": 2.12, "bader_charge_e": -1.74}}, "mean_anion_shifts_from_fluorite_A": {"tetragonal_along_a": 0.337, "polar_along_c": 0.274, "antipolar_along_c": 0.272}, "mean_stress_in_the_plane_GPa": 0.0}, "gap_eV": {"r²SCAN+rVV10": 3.82, "HSE06": 4.8}}, "uniform_reversal": {"by the tetragonal structure": {"motion": "The threefold oxygens go back through their fluorite sites, and the same layers end polar.", "barrier_meV_per_formula_unit": {"r²SCAN+rVV10": 74.6, "r²SCAN": 75.6, "PBEsol": 71.0, "LDA": 68.5, "HSE06": 71.3}, "polarisation_uC_per_cm2": {"r²SCAN+rVV10": 50.0, "r²SCAN": 48.5, "PBEsol": 50.5, "LDA": 52.6}, "steepest_slope_as_a_field_there_and_back_MV_per_cm": {"r²SCAN+rVV10": [17.2, 13.8], "r²SCAN": [16.9, 13.3], "PBEsol": [16.2, 13.2], "LDA": [16.3, 13.1]}, "reversed_state's_energy_meV_per_formula_unit": {"r²SCAN+rVV10": 14.9, "r²SCAN": 13.9, "PBEsol": 13.4, "LDA": 14.7}, "r²SCAN+rVV10": {"band": "It began as a straight one by the undistorted tetragonal structure, since a band by way of the relaxed tetragonal minimum was higher.", "anions'_mean_travel_against_the_cations_A": 0.538, "effective_charge_of_an_anion_over_that_travel_e": -1.96, "images": {"charge_switched_uC_per_cm2": [0.0, 6.1, 12.5, 19.5, 27.4, 36.7, 48.1, 63.4, 72.0, 79.8, 87.1, 93.8, 100.0], "energy_meV_per_formula_unit": [0.0, 8.6, 29.1, 52.7, 69.5, 74.7, 72.9, 74.5, 71.3, 59.8, 41.2, 22.9, 14.9], "largest_force_left_eV_per_A": 0.03}}, "top": {"r²SCAN+rVV10": {"a_b_c_A": [5.227, 5.02, 5.057], "angles_deg": [89.8, 89.8, 90.0], "volume_per_cation_site_A3": 33.18, "by_element": {"Hf": {"coordination": 6.4, "bond_A": 2.131, "bader_charge_e": 2.72}, "O": {"coordination": 3.2, "bond_A": 2.131, "bader_charge_e": -1.37}, "N": {"coordination": 3.8, "bond_A": 2.128, "bader_charge_e": -1.76}}, "mean_anion_shifts_from_fluorite_A": {"tetragonal_along_a": 0.273, "polar_along_c": 0.069, "antipolar_along_c": 0.045}, "mean_stress_in_the_plane_GPa": 0.5}, "gap_eV": {"r²SCAN+rVV10": 4.09, "HSE06": 5.07}}}, "with the layers changing roles": {"motion": "The spacer layers turn polar as the polar ones turn into spacers. Halfway is the Pbcn structure, or the tetragonal one where the antipolar shift vanishes.", "barrier_meV_per_formula_unit": {"r²SCAN+rVV10": 75.8, "r²SCAN": 75.9, "PBEsol": 71.1, "LDA": 72.2, "HSE06": 69.4}, "polarisation_uC_per_cm2": {"r²SCAN+rVV10": 52.0, "r²SCAN": 50.1, "PBEsol": 52.4, "LDA": 54.7}, "reversed_state's_energy_meV_per_formula_unit": {"r²SCAN+rVV10": 31.8, "r²SCAN": 31.7, "PBEsol": 33.2, "LDA": 34.7}, "no_field": "In r²SCAN+rVV10, r²SCAN, PBEsol and LDA the band takes another way, or is too irregular for one.", "antipolar_shift_near_halfway_A": {"r²SCAN+rVV10": 0.02, "r²SCAN": 0.0, "PBEsol": 0.0, "LDA": 0.01}, "r²SCAN+rVV10": {"anions'_mean_travel_against_the_cations_A": 0.554, "effective_charge_of_an_anion_over_that_travel_e": -1.98, "images": {"charge_switched_uC_per_cm2": [0.0, 5.4, 11.1, 17.2, 24.1, 32.2, 38.6, 50.3, 51.5, 52.5, 52.3, 52.7, 52.4, 71.9, 82.7, 91.1, 97.3, 104.0], "energy_meV_per_formula_unit": [0.0, 7.0, 24.1, 45.2, 63.3, 73.3, 74.8, 73.9, 74.3, 75.7, 75.7, 72.5, 23.3, 66.5, 52.0, 58.0, 44.6, 31.8], "largest_force_left_eV_per_A": 0.06}}, "top": {"r²SCAN+rVV10": {"a_b_c_A": [5.227, 5.02, 5.078], "angles_deg": [89.9, 93.5, 90.0], "volume_per_cation_site_A3": 33.25, "by_element": {"Hf": {"coordination": 6.3, "bond_A": 2.121, "bader_charge_e": 2.72}, "O": {"coordination": 3.2, "bond_A": 2.125, "bader_charge_e": -1.37}, "N": {"coordination": 3.5, "bond_A": 2.099, "bader_charge_e": -1.76}}, "mean_anion_shifts_from_fluorite_A": {"tetragonal_along_a": 0.287, "polar_along_c": -0.005, "antipolar_along_c": 0.083}, "mean_stress_in_the_plane_GPa": -1.7}, "gap_eV": {"r²SCAN+rVV10": 4.04, "HSE06": 5.0}}}, "across the cation planes": {"motion": "The threefold oxygens go on through a plane of cations, by the Pbcm structure. That moves charge the opposite way to the other two routes.", "barrier_meV_per_formula_unit": {"r²SCAN+rVV10": 184.3, "r²SCAN": 195.1, "PBEsol": 181.9, "LDA": 180.5, "HSE06": 209.5}, "polarisation_uC_per_cm2": {"r²SCAN+rVV10": 67.6, "r²SCAN": 68.5, "PBEsol": 67.2, "LDA": 67.1}, "steepest_slope_as_a_field_there_and_back_MV_per_cm": {"r²SCAN+rVV10": [19.9, 19.0], "r²SCAN": [20.5, 19.5], "PBEsol": [20.2, 19.4], "LDA": [21.5, 20.7]}, "reversed_state's_energy_meV_per_formula_unit": {"r²SCAN+rVV10": 22.0, "r²SCAN": 21.5, "PBEsol": 20.0, "LDA": 20.8}, "r²SCAN+rVV10": {"anions'_mean_travel_against_the_cations_A": 0.7, "effective_charge_of_an_anion_over_that_travel_e": -2.03, "images": {"charge_switched_uC_per_cm2": [0.0, 7.7, 18.5, 32.9, 50.5, 70.3, 87.5, 102.9, 116.5, 127.3, 135.1], "energy_meV_per_formula_unit": [0.0, 11.2, 48.6, 107.6, 162.9, 184.4, 167.1, 120.6, 67.5, 32.6, 22.0], "largest_force_left_eV_per_A": 0.06}}, "top": {"r²SCAN+rVV10": {"a_b_c_A": [5.227, 5.02, 4.981], "angles_deg": [89.2, 90.0, 90.0], "volume_per_cation_site_A3": 32.67, "by_element": {"Hf": {"coordination": 6.2, "bond_A": 2.117, "bader_charge_e": 2.7}, "O": {"coordination": 3.1, "bond_A": 2.108, "bader_charge_e": -1.36}, "N": {"coordination": 3.9, "bond_A": 2.097, "bader_charge_e": -1.71}}, "mean_anion_shifts_from_fluorite_A": {"tetragonal_along_a": 0.363, "polar_along_c": 0.626, "antipolar_along_c": 0.625}, "mean_stress_in_the_plane_GPa": 1.2}, "gap_eV": {"r²SCAN+rVV10": 3.12, "HSE06": 4.13}}}}, "easiest_uniform_route": {"r²SCAN+rVV10": "by the tetragonal structure or with the layers changing roles (within 2 meV)", "r²SCAN": "by the tetragonal structure or with the layers changing roles (within 2 meV)", "PBEsol": "by the tetragonal structure or with the layers changing roles (within 2 meV)", "LDA": "by the tetragonal structure", "HSE06": "with the layers changing roles or by the tetragonal structure (within 2 meV)"}, "lowest_free_path_found": {"search": "PET-MAD relaxed 14 paths, towards 3 reversed states. The one that was kept, by its r²SCAN+rVV10 top, began as the route across the cation planes, taken by single rows of oxygen. It has 5 high summits in PET-MAD, of which r²SCAN+rVV10 refined 1.", "barrier_meV_per_formula_unit": {"r²SCAN+rVV10": 43.5, "r²SCAN": 42.9, "PBEsol": 40.0, "LDA": 41.8, "HSE06": 43.2}, "PET-MAD": {"deepest_well_on_the_way_under_both_polar_states_meV_per_formula_unit": 60}, "r²SCAN+rVV10": {"barrier_eV_per_cell": 1.39, "barrier_over_the_lowest_uniform_one": 0.58, "rows_of_oxygen_at_the_top": {"under a fifth of the way": 0, "on their way": 1, "over four fifths of the way": 7}}, "top": {"r²SCAN+rVV10": {"a_b_c_A": [5.227, 5.02, 5.068], "angles_deg": [88.7, 90.1, 90.0], "volume_per_cation_site_A3": 33.24, "by_element": {"Hf": {"coordination": 6.7, "bond_A": 2.13, "bader_charge_e": 2.71}, "O": {"coordination": 3.4, "bond_A": 2.129, "bader_charge_e": -1.37}, "N": {"coordination": 3.9, "bond_A": 2.11, "bader_charge_e": -1.72}}, "mean_anion_shifts_from_fluorite_A": {"tetragonal_along_a": 0.252, "polar_along_c": 0.924, "antipolar_along_c": 0.925}, "mean_stress_in_the_plane_GPa": -0.2}, "gap_eV": {"r²SCAN+rVV10": 3.86, "HSE06": 4.86}}}, "changes": {"from": "HfO2 with N on 3.12% of the anion sites and compensating vacancies on 1.56% of the O sites, stress-free", "the barrier to uniform reversal by the tetragonal structure, in meV per formula unit": {"r²SCAN+rVV10": 3.7, "r²SCAN": 3.8, "PBEsol": 4.2, "LDA": 4.6, "HSE06": 4.5, "methods_agree_on_the_sign": "yes"}, "the barrier to uniform reversal with the layers changing roles, in meV per formula unit": "Not compared, as the two cases' bands pass by different structures halfway.", "the barrier to uniform reversal across the cation planes, in meV per formula unit": {"r²SCAN+rVV10": 3.8, "r²SCAN": 4.0, "PBEsol": 4.7, "LDA": 4.0, "HSE06": 2.9, "methods_agree_on_the_sign": "yes"}, "the barrier on the lowest free path found, in meV per formula unit": {"r²SCAN+rVV10": -9.6, "r²SCAN": -13.7, "PBEsol": -11.7, "LDA": -10.1, "HSE06": -18.2, "methods_agree_on_the_sign": "yes"}, "the polarisation that reverses by the tetragonal structure, in μC/cm²": {"r²SCAN+rVV10": 0.0, "r²SCAN": 0.1, "PBEsol": 0.0, "LDA": 0.0, "methods_agree_on_the_sign": "too close to tell"}, "the polarisation that reverses across the cation planes, in μC/cm²": {"r²SCAN+rVV10": 0.0, "r²SCAN": -0.1, "PBEsol": 0.0, "LDA": -0.1, "methods_agree_on_the_sign": "too close to tell"}}, "r²SCAN+rVV10_structure_at_the_top_by_the_tetragonal_structure": {"cell_A": [[10.455, 0.0, 0.0], [0.0, 10.04, 0.0], [0.038, 0.042, 10.115]], "fractional_positions": {"Hf": "0.0055 0.9994 0.0100; 0.0052 0.0011 0.5156; 0.9946 0.2490 0.2655; 0.9978 0.2466 0.7605; 0.0037 0.5016 0.0117; 0.0054 0.5043 0.5156; 0.9967 0.7512 0.2651; 0.9970 0.7497 0.7642; 0.2480 0.0048 0.2633; 0.2483 0.0010 0.7622; 0.2569 0.2504 0.0152; 0.2545 0.2460 0.5088; 0.2469 0.4995 0.2619; 0.2474 0.4978 0.7616; 0.2498 0.7515 0.0183; 0.2574 0.7462 0.5084; 0.5014 0.0001 0.0117; 0.5025 0.9983 0.5092; 0.4840 0.2329 0.2809; 0.4936 0.2444 0.7624; 0.4939 0.5160 0.0041; 0.5052 0.5013 0.5127; 0.5002 0.7402 0.2583; 0.4941 0.7510 0.7585; 0.7470 0.0057 0.2629; 0.7452 0.9985 0.7641; 0.7610 0.2430 0.0090; 0.7513 0.2504 0.5112; 0.7557 0.5100 0.2698; 0.7456 0.4993 0.7684; 0.7479 0.7401 0.0210; 0.7523 0.7521 0.5170", "O": "0.1489 0.1307 0.1408; 0.0996 0.1294 0.3904; 0.1498 0.1306 0.6411; 0.1022 0.1323 0.8910; 0.0968 0.3796 0.1477; 0.1527 0.3795 0.3963; 0.0933 0.3849 0.6516; 0.1566 0.3848 0.9021; 0.1460 0.6266 0.1409; 0.1043 0.6293 0.3903; 0.1517 0.6297 0.6401; 0.0993 0.6313 0.8917; 0.0950 0.8788 0.1466; 0.1577 0.8814 0.3998; 0.0951 0.8843 0.6529; 0.1557 0.8851 0.9010; 0.3964 0.1219 0.1366; 0.4016 0.1104 0.6488; 0.3504 0.1215 0.8926; 0.3657 0.3735 0.1485; 0.4005 0.3701 0.4034; 0.3430 0.3609 0.6514; 0.4043 0.3692 0.8956; 0.3876 0.6276 0.1354; 0.3540 0.6154 0.3860; 0.4007 0.6163 0.6386; 0.3493 0.6220 0.8898; 0.3462 0.8714 0.1488; 0.4122 0.8546 0.4043; 0.3430 0.8628 0.6501; 0.4048 0.8696 0.8971; 0.6444 0.1501 0.1454; 0.6080 0.1244 0.3929; 0.6508 0.1284 0.6397; 0.6035 0.1287 0.8895; 0.6466 0.3743 0.3781; 0.5950 0.3787 0.6482; 0.6522 0.3868 0.9213; 0.6057 0.6316 0.3977; 0.6522 0.6257 0.6412; 0.5981 0.6312 0.8819; 0.5943 0.8866 0.1516; 0.6599 0.8836 0.3993; 0.5981 0.8785 0.6478; 0.6554 0.8805 0.9026; 0.8987 0.1184 0.1401; 0.8517 0.1268 0.3887; 0.8993 0.1220 0.6387; 0.8549 0.1149 0.8888; 0.8348 0.3663 0.1506; 0.9031 0.3749 0.3992; 0.8414 0.3678 0.6496; 0.9054 0.3652 0.8983; 0.9001 0.6196 0.1428; 0.8561 0.6290 0.3932; 0.9003 0.6200 0.6435; 0.8482 0.6166 0.8943; 0.8407 0.8640 0.1527; 0.9075 0.8745 0.3983; 0.8471 0.8694 0.6500; 0.9062 0.8649 0.9011", "N": "0.3583 0.1168 0.3917; 0.6365 0.6052 0.1390"}}, "notes_on_the_results": {"doubts": ["In PET-MAD the free path passes through a structure 60 meV per formula unit below both polar states. The barrier that is given counts from the start, and the climb out of that structure is larger."]}, "run_times": ["tighter r²SCAN+rVV10 relaxations of the phases in our DFT code, 6 runs (95 atoms): 69 to 257 s each on 8 vCPUs (AMD EPYC 9755, Intel Xeon).", "one route's r²SCAN+rVV10 relaxations and elastic bands in our DFT code, with starts and steps from PET-MAD, 4 runs (95 atoms): 724 to 2,652 s each on 8 vCPUs (AMD EPYC 9755).", "a search for paths with PET-MAD, and its r²SCAN+rVV10 saddles in our DFT code, 2 runs (95 atoms): 1,595 to 1,922 s each on 16 vCPUs (Intel Xeon 6975P-C, Intel Xeon Platinum 8259CL).", "r²SCAN+rVV10 single points in our DFT code, with a search for lower electronic states and Bader charges (95 atoms): 3,099 s on 8 vCPUs (AMD EPYC 9755).", "the phases, bands and saddle relaxed again in r²SCAN, in our DFT code, with steps from PET-MAD (95 atoms): 2,169 s on 8 vCPUs (AMD EPYC 9755).", "tighter r²SCAN relaxations of the phases in our DFT code (95 atoms): 353 s on 8 vCPUs (AMD EPYC 9755).", "r²SCAN single points in our DFT code, with a search for lower electronic states (95 atoms): 1,307 s on 8 vCPUs (AMD EPYC 9755).", "the phases, bands and saddle relaxed again in PBEsol, in our DFT code, with steps from PET-MAD (95 atoms): 3,274 s on 8 vCPUs (AMD EPYC 9755).", "tighter PBEsol relaxations of the phases in our DFT code (95 atoms): 392 s on 8 vCPUs (AMD EPYC 9755).", "PBEsol single points in our DFT code, with a search for lower electronic states (95 atoms): 249 s on 8 vCPUs (AMD EPYC 9755).", "the phases, bands and saddle relaxed again in LDA, in our DFT code, with steps from PET-MAD (95 atoms): 1,999 s on 8 vCPUs (AMD EPYC 9755).", "tighter LDA relaxations of the phases in our DFT code (95 atoms): 230 s on 8 vCPUs (AMD EPYC 9755).", "LDA single points in our DFT code, with a search for lower electronic states (95 atoms): 269 s on 8 vCPUs (AMD EPYC 9755).", "HSE06 single points in our DFT code, with a search for lower electronic states (95 atoms): 81 s on one H100.", "r²SCAN+rVV10 single points in our DFT code, with a search for lower electronic states and Berry phases (95 atoms): 3,313 s on 8 vCPUs (AMD EPYC 9755).", "r²SCAN single points in our DFT code, with a search for lower electronic states and Berry phases (95 atoms): 3,741 s on 8 vCPUs (AMD EPYC 9755).", "PBEsol single points in our DFT code, with a search for lower electronic states and Berry phases (95 atoms): 1,303 s on 8 vCPUs (AMD EPYC 9755).", "LDA single points in our DFT code, with a search for lower electronic states and Berry phases (95 atoms): 1,120 s on 8 vCPUs (AMD EPYC 9755)."]}